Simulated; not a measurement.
{"formula": "Mg2Au3Al", "space_group": "Cmmm", "property": "Bader charges", "method": {"name": "r²SCAN, with Bader's analysis of the density", "program": "our DFT code", "known_error": "In our tests on over 100 crystals, our DFT code's and VASP's mean charges of an element differed by 0.01 e in the median, and by about 0.3 e at most, in perchlorates, where our DFT code's match a calculation with all the electrons."}, "notes": ["Sites are numbered by element in the order of the structure's list, and are given only where an element's atoms differ by 0.05 e or more.", "A Bader charge is not an oxidation state: in a salt it's usually smaller, and in an alloy it also counts how the atoms share the space.", "Our own script averages the atoms' charges, and gives any maximum of the density on a bond between two like atoms of a non-metal or metalloid to those atoms.", "Electrons between the atoms, as in an electride, count as an atom's unless the density has a maximum there.", "The values leave out spin–orbit coupling."], "structure": {"cell": {"a": 4.556, "b": 13.851, "c": 3.234}, "sites": [["Mg", "4i", 0, 0.3277, 0], ["Au", "2c", 0.5, 0, 0.5], ["Au", "4j", 0, 0.1536, 0.5], ["Al", "2a", 0, 0, 0]], "relaxed_in": "r²SCAN", "starting_structure": "a calculated one from the Alexandria database"}, "values": {"mean_charges_e": {"Mg": 1.62, "Au": -1.69, "Al": 1.81}, "charges_of_unlike_sites_e": {"Au1": -1.46, "Au2": -1.8}, "mean_basin_volumes_Å3": {"Mg": 5.7, "Au": 27.8, "Al": 7.3}}, "ground_state": {"method": "r²SCAN", "program": "our DFT code", "energy_above_hull_meV_per_atom": 26, "magnetic_order": "none"}, "run_times": {"this_property": ["Our DFT code, r²SCAN single point with Bader charges (6 atoms, 864 k-points): 21 s on 4 vCPUs (AMD EPYC)."]}}